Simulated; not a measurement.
{"formula": "LaPtGa4", "space_group": "Cmcm", "property": "Bader charges", "method": {"name": "r²SCAN, with Bader's analysis of the density", "program": "our DFT code", "known_error": "In our tests on over 100 crystals, our DFT code's and VASP's mean charges of an element differed by 0.01 e in the median, and by about 0.3 e at most, in perchlorates, where our DFT code's match a calculation with all the electrons."}, "notes": ["Sites are numbered by element in the order of the structure's list, and are given only where an element's atoms differ by 0.05 e or more.", "A Bader charge is not an oxidation state: in a salt it's usually smaller, and in an alloy it also counts how the atoms share the space.", "Our own script averages the atoms' charges, and gives any maximum of the density on a bond between two like atoms of a non-metal or metalloid to those atoms.", "Electrons between the atoms, as in an electride, count as an atom's unless the density has a maximum there.", "The values leave out spin–orbit coupling."], "structure": {"cell": {"a": 4.356, "b": 15.932, "c": 6.697}, "sites": [["La", "4c", 0, 0.3815, 0.25], ["Pt", "4c", 0, 0.7199, 0.25], ["Ga", "4a", 0, 0, 0], ["Ga", "4c", 0, 0.5663, 0.25], ["Ga", "8f", 0, 0.1821, 0.0521]], "relaxed_in": "r²SCAN", "starting_structure": "a calculated one from the Alexandria database"}, "values": {"mean_charges_e": {"La": 1.44, "Pt": -1.5, "Ga": 0.02}, "charges_of_unlike_sites_e": {"Ga1": -0.35, "Ga2": -0.05, "Ga3": 0.23}, "mean_basin_volumes_Å3": {"La": 21.6, "Pt": 23.2, "Ga": 17.9}}, "ground_state": {"method": "r²SCAN", "program": "our DFT code", "energy_above_hull_meV_per_atom": 56, "magnetic_order": "none"}, "run_times": {"this_property": ["Our DFT code, r²SCAN single point with Bader charges (12 atoms, 384 k-points): 14 s on 16 vCPUs (AMD EPYC)."]}}